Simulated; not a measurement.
{"material": "amorphous Si₅₇K₃₀B₁₃ oxide", "nominal_atomic_percent": {"B": 5.23, "K": 12.07, "O": 59.76, "Si": 22.94}, "how_its_cells_were_made": "The learned potential PET-MAD-S 1.6 cooled 6 melts of about 102 atoms (starting temperature 4200 to 4400 K) at 120 K/ps, with its pressure corrected to DFT's, to 45% of their starting temperature, and then to 300 K in a few ps. VASP, in r²SCAN+rVV10 without spin, then relaxed each glass's atoms and volume at 0 K. Springs kept the hot anions from pairing. So fast a quench leaves more disorder than a real glass has, and the composition may really crystallise or unmix.", "cell": "Number 3 of 6. One cell's values scatter about the glass's.", "atoms_in_the_cell": {"B": 5, "K": 13, "O": 62, "Si": 24}, "structure": {"method": "A learned potential's quench, last relaxed in r²SCAN+rVV10 by our DFT code.", "cubic_cell_side_angstrom": 11.71, "positions_angstrom": {"B": [[8.51, 0.72, 11.69], [0.49, 0.26, 8.88], [10.01, 5.35, 6.08], [7.07, 6.43, 3.77], [2.95, 5.07, 0.49]], "K": [[0.14, 0.13, 3.25], [8.81, 7.75, 7.46], [6.18, 5.89, 10.84], [6.91, 10.27, 9.31], [2.98, 7.96, 1.8], [9.79, 9.39, 0.33], [6.73, 10.59, 1.67], [11.07, 7.69, 3.37], [11.45, 9.29, 6.25], [10.22, 5.82, 10.11], [5.08, 3.89, 2.42], [1.79, 6.36, 5.88], [10.63, 2.09, 6.27]], "O": [[1.43, 6.3, 3.25], [4.67, 0.48, 9.85], [1.39, 9.38, 4.12], [4.08, 4.03, 6.24], [7.25, 5.59, 2.73], [3.11, 10.9, 8.2], [3.54, 2.68, 10.71], [8.57, 6.24, 0.4], [10.74, 6.43, 6.1], [2.75, 4.15, 4.02], [1.65, 8.7, 8.83], [6.15, 2.53, 10.89], [8.1, 11.58, 6.87], [10.04, 4.37, 5.06], [8.91, 9.15, 2.72], [8.17, 11.24, 11.27], [6.37, 1.64, 5.7], [0.31, 3.85, 3.31], [6.6, 7.42, 8.69], [9.74, 2.66, 3.12], [2.24, 11.62, 0.26], [9.11, 5.01, 7.16], [0.07, 10.72, 8.5], [4.21, 10.15, 1.4], [7.96, 0.04, 4.26], [8.12, 7.15, 4.33], [11.29, 11.61, 0.86], [4.35, 4.39, 8.91], [8.72, 1.84, 10.84], [5.43, 0.35, 3.62], [7.93, 3.82, 9.27], [5.79, 6.63, 4.24], [0.77, 1.19, 7.87], [3.43, 1.68, 7.83], [4.27, 8.62, 8.48], [2.1, 4.43, 1.42], [8.18, 2.5, 6.99], [0.59, 9.83, 10.94], [10.39, 11.49, 5.41], [3.41, 10.98, 5.01], [9.89, 5.27, 2.55], [2.54, 8.99, 6.46], [8.49, 1.06, 1.36], [3.92, 8.46, 4.35], [6.49, 9.12, 3.93], [7.04, 1.37, 8.8], [8.17, 3.73, 1.3], [4.61, 1.0, 0.71], [3.67, 1.85, 4.78], [4.52, 6.35, 7.23], [5.56, 0.11, 7.41], [8.69, 9.47, 5.39], [0.64, 0.64, 10.16], [7.12, 2.29, 3.22], [1.85, 3.51, 8.79], [4.09, 5.64, 0.8], [1.73, 2.92, 6.22], [2.98, 0.47, 2.68], [2.48, 5.02, 10.85], [6.45, 4.53, 7.24], [10.73, 8.35, 9.29], [5.77, 8.39, 6.32]], "Si": [[7.5, 2.38, 9.96], [8.87, 11.12, 5.49], [0.7, 11.39, 11.52], [1.63, 4.78, 2.94], [7.03, 1.1, 7.15], [8.12, 8.79, 4.0], [8.5, 5.31, 1.65], [3.05, 3.93, 9.82], [5.38, 7.67, 7.74], [4.87, 4.79, 7.42], [1.94, 2.29, 7.73], [3.52, 11.54, 1.23], [0.25, 9.32, 9.43], [6.73, 1.09, 4.25], [10.44, 4.08, 3.51], [4.76, 1.66, 10.96], [4.25, 0.34, 8.28], [3.05, 3.23, 5.29], [8.41, 2.41, 2.2], [3.87, 0.45, 4.02], [5.46, 8.17, 4.75], [7.93, 3.96, 7.61], [2.74, 9.49, 4.89], [2.9, 9.31, 8.01]]}}, "density": {"method": "The volume that VASP's r²SCAN+rVV10 gave after the learned potential's quench.", "known_error": "It was 4% from the measured density (root mean square) in 45 oxide glasses and dense films.", "g_per_cm3": 2.3}, "thermal_conductivity": {"method": "Calculated by the harmonic theory of Allen and Feldman, in r²SCAN+rVV10 without spin, by our plane-wave PAW DFT code. That relaxed the cell's atoms again at its volume, to 0.003 eV/Å, and found its force constants by perturbation theory, at 500 eV and Γ. They were interpolated to 4×4×4 wavevectors, with the long-ranged forces of the Born charges. A mode's diffusivity sums its couplings to the others by the heat flux, and we gave that sum's delta function a Gaussian's standard deviation of 1.3 meV, which is four spacings of the lower half of the modes. The modes have Bose–Einstein statistics, and the structure is frozen at every temperature. Anharmonicity, the long free paths of sound waves, any electrons' heat and a film's interfaces are left out.", "known_error": "It usually reads low, and it failed its check on films. For about 55 bulk oxide glasses at room temperature, it gave a median 0.8 of the measured value, and 0.65 to 1.1 for eight in ten. About a quarter of those were measured as diffusivities, which we multiplied by our own heat capacities. For 19 oxide and nitride films the median was 0.8 too, but that range was 0.5 to 1.6, and it predicted the changes between one laboratory's films no better than assuming none. In–Zn and In–Ga–Zn oxides read 0.45 to 0.75, and no oxide of Hf or Zr could be checked. Other temperatures are nearly unchecked, and the cold values can be much lower still, as Si₃N₄'s was at 100 K.", "at_300_k_w_per_m_k": 0.603, "along_x_y_and_z_at_300_k_w_per_m_k": [0.542, 0.59, 0.679], "by_temperature_w_per_m_k": {"100 K": 0.355, "150 K": 0.453, "200 K": 0.518, "250 K": 0.566, "300 K": 0.603, "400 K": 0.656, "500 K": 0.691, "600 K": 0.714}}, "dielectric_response": {"method": "Perturbation theory in r²SCAN+rVV10 by our DFT code, on a shifted 2×2×2 mesh, with the ions' part from the harmonic modes at Γ. One soft mode can dominate that part in a cell.", "known_error": "These weren't themselves checked against measurements. In 356 oxide cells both constants were a median 2% above those of a method in VASP, whose static constant erred by about 25% against measured oxides. That one was 1.6 to 1.8 times too high for five of nine films with much La or Zr, and only 0.4 to 0.6 of the four highest measured constants, those of Nb₂O₅, SrTa₂O₆, LaLuO₃ and a bismuth borate.", "electronic_dielectric_constant": 2.21, "static_dielectric_constant": 5.66, "mean_born_charges_e": {"B": 2.05, "K": 1.17, "O": -1.6, "Si": 3.07}}, "run_times": ["r²SCAN+rVV10 relaxation, perturbation theory with a field and Allen–Feldman sums in our DFT code (104 atoms): 490 s on 16 vCPUs (AMD EPYC)."]}